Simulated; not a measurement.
{"formula": "CaMoO4", "space_group": "I4_1/amd", "property": "infrared spectrum", "method": {"name": "r²SCAN, from the harmonic vibrations at Γ and the Born charges", "program": "dft", "known_error": "In our tests of r²SCAN on 200 measured infrared and Raman lines of 41 crystals, half of the frequencies were within 1.6% and nine in ten within 7%, soft ones worst, but no intensity was compared with a measurement."}, "notes": ["By symmetry, the optical modes are 2A1g + 4B1g + B2g + 5Eg, seen in Raman spectra alone; 3A2u + 4Eu, seen in infrared spectra alone; and A1u + A2g + B1u + 2B2u, seen in neither.", "Only a few kinds of bond are examined in naming a mode's motion, so it may also stretch others.", "The lines are at their harmonic, transverse frequencies. Stability away from Γ wasn't calculated. Intensities are areas, averaged over directions and for a mole of the formula as it's written. A relative one has the largest as 100, and is null where symmetry forbids the line. Brackets give the direction of the field that is absorbed. Only the main shares of the kinetic energy are given.", "The remaining notes are on the crystal's structure and ground state.", "In a wide-gap oxide of Ti, V, Nb, Ta, Mo or W, the gap in r²SCAN is typically 0 to 15% below the measured edge of absorption, by our tests."], "caution": "The crystal's structure or ground state is in some doubt; see the notes after the results.", "values": {"infrared_active_lines": 7, "strongest_line_cm-1": 837, "its_intensity_km_per_mol": 1920, "total_intensity_km_per_mol": 3840, "highest_polar_longitudinal_frequency_cm-1": 949, "lines": [{"frequency_cm-1": 68, "symmetry": "B1u", "relative_intensity": null, "raman_active": false, "kinetic_energy": "O 100%", "motion": "turns MoO₄ groups"}, {"frequency_cm-1": 89, "symmetry": "Eg", "relative_intensity": null, "raman_active": true, "kinetic_energy": "O 72%, Ca 21%", "motion": "turns MoO₄ groups"}, {"frequency_cm-1": 102, "symmetry": "Eg", "relative_intensity": null, "raman_active": true, "kinetic_energy": "Mo 50%, O 45%", "motion": "shifts MoO₄ groups"}, {"frequency_cm-1": 136, "symmetry": "B1g", "relative_intensity": null, "raman_active": true, "kinetic_energy": "Mo 56%, O 26%, Ca 18%", "motion": "shifts MoO₄ groups"}, {"frequency_cm-1": 153, "symmetry": "A2g", "relative_intensity": null, "raman_active": false, "kinetic_energy": "O 100%", "motion": "turns MoO₄ groups"}, {"frequency_cm-1": 171, "symmetry": "Eu (⊥ c)", "relative_intensity": 1, "raman_active": false, "kinetic_energy": "O 79%", "motion": "turns MoO₄ groups"}, {"frequency_cm-1": 185, "symmetry": "A2u (∥ c)", "relative_intensity": 23, "raman_active": false, "kinetic_energy": "Ca 70%, O 28%"}, {"frequency_cm-1": 189, "symmetry": "B1g", "relative_intensity": null, "raman_active": true, "kinetic_energy": "Ca 80%"}, {"frequency_cm-1": 224, "symmetry": "Eu (⊥ c)", "relative_intensity": 20, "raman_active": false, "kinetic_energy": "Ca 67%, O 24%"}, {"frequency_cm-1": 241, "symmetry": "Eg", "relative_intensity": null, "raman_active": true, "kinetic_energy": "Ca 73%, O 15%"}, {"frequency_cm-1": 273, "symmetry": "B2g", "relative_intensity": null, "raman_active": true, "kinetic_energy": "O 100%", "motion": "bends MoO₄ groups"}, {"frequency_cm-1": 281, "symmetry": "Eu (⊥ c)", "relative_intensity": 5, "raman_active": false, "kinetic_energy": "O 84%, Mo 16%", "motion": "bends MoO₄ groups"}, {"frequency_cm-1": 323, "symmetry": "A1g", "relative_intensity": null, "raman_active": true, "kinetic_energy": "O 100%", "motion": "bends MoO₄ groups"}, {"frequency_cm-1": 334, "symmetry": "A1u", "relative_intensity": null, "raman_active": false, "kinetic_energy": "O 100%", "motion": "bends MoO₄ groups"}, {"frequency_cm-1": 346, "symmetry": "Eg", "relative_intensity": null, "raman_active": true, "kinetic_energy": "O 87%", "motion": "bends MoO₄ groups"}, {"frequency_cm-1": 361, "symmetry": "A2u (∥ c)", "relative_intensity": 0, "raman_active": false, "kinetic_energy": "O 63%, Mo 27%", "motion": "bends MoO₄ groups"}, {"frequency_cm-1": 378, "symmetry": "B2u", "relative_intensity": null, "raman_active": false, "kinetic_energy": "O 100%", "motion": "bends MoO₄ groups"}, {"frequency_cm-1": 413, "symmetry": "B1g", "relative_intensity": null, "raman_active": true, "kinetic_energy": "O 82%, Mo 16%", "motion": "bends MoO₄ groups"}, {"frequency_cm-1": 837, "symmetry": "Eu (⊥ c)", "relative_intensity": 100, "raman_active": false, "kinetic_energy": "O 81%, Mo 19%", "motion": "stretches Mo–O antisymmetrically"}, {"frequency_cm-1": 841, "symmetry": "B1g", "relative_intensity": null, "raman_active": true, "kinetic_energy": "O 80%, Mo 20%", "motion": "stretches Mo–O antisymmetrically"}, {"frequency_cm-1": 851, "symmetry": "A2u (∥ c)", "relative_intensity": 50, "raman_active": false, "kinetic_energy": "O 77%, Mo 23%", "motion": "stretches Mo–O antisymmetrically"}, {"frequency_cm-1": 871, "symmetry": "Eg", "relative_intensity": null, "raman_active": true, "kinetic_energy": "O 81%, Mo 19%", "motion": "stretches Mo–O antisymmetrically"}, {"frequency_cm-1": 939, "symmetry": "B2u", "relative_intensity": null, "raman_active": false, "kinetic_energy": "O 100%", "motion": "stretches Mo–O symmetrically"}, {"frequency_cm-1": 946, "symmetry": "A1g", "relative_intensity": null, "raman_active": true, "kinetic_energy": "O 100%", "motion": "stretches Mo–O symmetrically"}]}, "structure": {"origin_choice": 2, "cell": {"a": 7.358, "c": 6.599}, "sites": [["Ca", "4a", 0, 0.75, 0.125], ["Mo", "4b", 0, 0.25, 0.375], ["O", "16h", 0, 0.0615, 0.2095]], "relaxed_in": "r²SCAN", "starting_structure": "a guess, made by putting other elements into another crystal's structure, and relaxing or resizing it with learned potentials"}, "ground_state": {"method": "r²SCAN", "program": "dft", "energy_above_hull_meV_per_atom": 43, "magnetic_order": "none"}, "notes_on_the_results": {"notes": ["The Born charges, as means over directions and each element's atoms, are 2.84 for Ca, 3.74 for Mo and −1.65 for O. A line's dipole needn't follow from the mean Born charges, since their principal values run from −3.15 to −0.75 for O.", "The remaining notes are on the crystal's structure and ground state.", "The crystal lies 43 meV per atom above another structure of this formula, a measured one (COD 1570754) in space group I4_1/a."]}, "run_times": {"this_property": ["r²SCAN DFPT Γ-point phonons, permittivity and Born charges with their ground state (12 atoms, 45 k-points, further k-points of its own for the field's response): 22 s on 16 vCPUs (AMD EPYC)."]}}